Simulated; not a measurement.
{"formula": "Ta2AlC", "space_group": "P6_3/mmc", "property": "phonon spectrum", "method": {"name": "harmonic phonons by finite displacements in r²SCAN", "program": "The DFT code for the forces and phonopy 4.13 for the interpolation, with our own scripts for the force constants and sums", "known_error": "In our tests on crystals that r²SCAN makes metals without moments, the entropy at 298 K was typically 2% from the measured one and at worst 13% too low (13 crystals), the highest optical frequency at Γ, without any longitudinal shift, typically 4% and at worst 14% (14), and the zone's boundary wasn't tested."}, "notes": ["The force constants are from frozen waves at 8 distinct wavevectors, on a superlattice that is at least 12 Å across.", "The electrons are smeared by 0.15 eV, which weakens any anomaly that comes from the Fermi surface.", "The sums over the modes are given whether or not the crystal survives to each temperature, and leave out anharmonicity, thermal expansion and the electrons' part.", "The k-points can move a metal's low modes far: in our tests a denser mesh raised one by half in one metal, and made a large imaginary one real in another.", "An instability that the Fermi surface causes between the calculated wavevectors could be missed, as could a weak one to a uniform strain.", "The Debye temperature is that of a Debye spectrum with the same mean frequency, and can lie far from the usual one, which rests on the sound waves.", "The dispersion's lines are in the reciprocal axes of the conventional cell, and run from Γ up to the wave that doubles the primitive cell. A point with * is interpolated, which is least sure for the lowest branches, and can make a real mode imaginary.", "The values leave out spin–orbit coupling."], "structure": {"cell": {"a": 3.075, "c": 13.931}, "sites": [["Ta", "4f", "1/3", "2/3", 0.5904], ["Al", "2c", "1/3", "2/3", 0.25], ["C", "2a", 0, 0, 0]], "relaxed_in": "r²SCAN", "starting_structure": "a calculated one from the Materials Project"}, "values": {"has_imaginary_modes": false, "highest_frequency_cm-1": 689, "optical_frequencies_at_gamma_cm-1": [66, 66, 97, 114, 114, 131, 131, 172, 192, 192, 193, 193, 200, 345, 357, 635, 636, 666, 666, 666, 666], "frequencies_at_zone_boundary_cm-1": {"A": [43, 43, 43, 43, 63, 63, 124, 124, 124, 124, 189, 189, 192, 192, 192, 192, 353, 353, 635, 635, 665, 665, 665, 665], "M": [137, 137, 140, 141, 145, 150, 155, 161, 183, 188, 197, 197, 213, 218, 286, 287, 353, 355, 620, 622, 677, 677, 681, 682], "L": [138, 138, 138, 138, 148, 148, 158, 158, 185, 185, 197, 197, 216, 216, 286, 286, 354, 354, 621, 621, 677, 677, 682, 682]}, "dispersion_cm-1": {"(ζ, 0, 0)": {"ζ = 0": [0, 0, 0, 66, 66, 97, 114, 114, 131, 131, 172, 192, 192, 193, 193, 200, 345, 357, 635, 636, 666, 666, 666, 666], "ζ = 1/8*": [49, 57, 78, 80, 83, 84, 118, 131, 133, 133, 183, 189, 192, 194, 214, 218, 348, 356, 634, 635, 655, 656, 664, 664], "ζ = 1/4": [91, 92, 103, 108, 127, 128, 139, 140, 148, 156, 179, 193, 195, 195, 251, 254, 352, 355, 627, 628, 650, 653, 666, 666], "ζ = 3/8*": [117, 123, 134, 138, 138, 146, 152, 158, 175, 176, 195, 197, 200, 205, 277, 280, 354, 355, 625, 626, 663, 663, 675, 676], "ζ = 1/2": [137, 137, 140, 141, 145, 150, 155, 161, 183, 188, 197, 197, 213, 218, 286, 287, 353, 355, 620, 622, 677, 677, 681, 682]}, "(ζ, ζ, 0)": {"ζ = 0": [0, 0, 0, 66, 66, 97, 114, 114, 131, 131, 172, 192, 192, 193, 193, 200, 345, 357, 635, 636, 666, 666, 666, 666], "ζ = 1/6*": [94, 107, 112, 124, 134, 134, 149, 150, 152, 163, 171, 196, 202, 209, 257, 258, 353, 355, 633, 633, 656, 658, 660, 660], "ζ = 1/4": [117, 138, 145, 147, 152, 154, 160, 175, 175, 181, 192, 204, 226, 232, 269, 271, 353, 354, 632, 632, 669, 669, 684, 685], "ζ = 1/3*": [126, 126, 153, 153, 167, 175, 177, 177, 180, 180, 196, 206, 252, 253, 259, 259, 353, 353, 636, 636, 685, 685, 685, 685], "ζ = 1/2": [137, 137, 140, 141, 145, 150, 155, 161, 183, 188, 197, 197, 213, 218, 286, 287, 353, 355, 620, 622, 677, 677, 681, 682]}, "(0, 0, ζ)": {"ζ = 0": [0, 0, 0, 66, 66, 97, 114, 114, 131, 131, 172, 192, 192, 193, 193, 200, 345, 357, 635, 636, 666, 666, 666, 666], "ζ = 1/8*": [11, 11, 16, 64, 64, 94, 115, 115, 131, 131, 174, 192, 192, 193, 193, 199, 346, 357, 635, 636, 666, 666, 666, 666], "ζ = 1/4*": [22, 22, 33, 59, 59, 87, 117, 117, 129, 129, 178, 192, 192, 193, 193, 197, 348, 356, 635, 636, 665, 665, 666, 666], "ζ = 3/8*": [33, 33, 48, 51, 51, 76, 121, 121, 127, 127, 184, 192, 192, 193, 193, 194, 350, 355, 635, 635, 665, 665, 666, 666], "ζ = 1/2": [43, 43, 43, 43, 63, 63, 124, 124, 124, 124, 189, 189, 192, 192, 192, 192, 353, 353, 635, 635, 665, 665, 665, 665]}}, "density_of_states": {"bin_width_cm-1": 40, "percent_of_modes": [0, 2, 7, 24, 18, 9, 6, 1, 8, 0, 0, 0, 0, 0, 0, 8, 14, 3]}, "mean_frequency_cm-1": 306, "mean_frequency_by_element_cm-1": {"Ta": 158, "Al": 264, "C": 647}, "debye_temperature_of_the_mean_frequency_K": 588, "widest_gap_cm-1": 263, "branch_groups": [{"branches": 16, "range_cm-1": [0, 287], "kinetic_energy_percent": {"Ta": 74, "Al": 25}}, {"branches": 2, "range_cm-1": [345, 357], "kinetic_energy_percent": {"Al": 96}}, {"branches": 2, "range_cm-1": [620, 636], "kinetic_energy_percent": {"C": 98}}, {"branches": 4, "range_cm-1": [648, 689], "kinetic_energy_percent": {"C": 99}}], "zero_point_energy_meV_per_atom": 57.0, "vibrational_free_energy_meV_per_atom": {"50 K": 57, "100 K": 55, "200 K": 43, "298 K": 22, "600 K": -78, "1000 K": -267}, "vibrational_entropy_J_per_K_mol_atoms": {"50 K": 1.4, "100 K": 6.5, "200 K": 16.2, "298 K": 23.7, "600 K": 39.1, "1000 K": 51.3}, "isochoric_heat_capacity_J_per_K_mol_atoms": {"50 K": 3.9, "100 K": 10.8, "200 K": 17.1, "298 K": 20.2, "600 K": 23.4, "1000 K": 24.4}, "isochoric_specific_heat_at_298_K_J_per_g_K": 0.201, "mean_on_site_force_constant_N_per_m": {"Ta": 306, "Al": 119, "C": 300}, "rms_displacement_along_one_axis_at_298_K_Å": {"Ta": 0.049, "Al": 0.077, "C": 0.058}, "rms_displacement_along_one_axis_at_0_K_Å": {"Ta": 0.026, "Al": 0.051, "C": 0.048}, "rms_displacement_by_axis_at_298_K_Å": {"Ta": {"c": 0.05, "perpendicular to c": 0.049}, "Al": {"c": 0.058, "perpendicular to c": 0.085}, "C": {"c": 0.062, "perpendicular to c": 0.057}}}, "measured": ["Measured: Debye temperature 326 K (211 MAX phase, calorimetric).", "Measured: heat capacity 93.6 J/(mol K) (polycrystal, 298 K, experiment).", "Measured: heat capacity 94 J/(mol K) (ceramic, 298 K).", "Measured: heat capacity 94 J/(mol K), or 23.5 J/(K·mol of atoms) (ceramic, 298 K)."], "ground_state": {"method": "r²SCAN", "program": "dft", "energy_above_hull_meV_per_atom": 5, "magnetic_order": "none"}, "notes_on_the_results": {"notes": ["The zone's boundary is listed only where a wave doubles the cell. The softest mode there has 92% of its kinetic energy on Ta, and moves the atoms mostly perpendicular to c."]}, "run_times": {"this_property": ["r²SCAN single point (8 atoms, 1,024 k-points): 6 s on 4 vCPUs (AMD EPYC).", "r²SCAN single point, 32 runs: from 15 s (8 atoms, 1,024 k-points) to 2.6 min (32 atoms, 256 k-points) on 16 vCPUs, summing to 41 min.", "phonopy, phonon spectrum and thermal properties from given force constants (8 atoms): 2 s on 4 vCPUs (Intel Xeon).", "phonopy, phonon density of states from given force constants (8 atoms): 2 s on 4 vCPUs (Intel Xeon).", "phonopy, phonon dispersion from given force constants (8 atoms): 1 s on 4 vCPUs (Intel Xeon).", "Together these used 11 vCPU-hours."]}}